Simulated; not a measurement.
{"formula": "TiRuAl2", "space_group": "F-43m", "property": "dielectric response", "method": {"name": "r²SCAN perturbation theory, at 0 K", "program": "dft", "known_error": "In our tests against measurements, in r²SCAN, electronic permittivities over 5, in transition metals' compounds, were typically 16% too high (12 crystals), and static ones over 40 were from 6 to 130% too high, the largest worst (8, mostly measured at room temperature)."}, "notes": ["In our tests on crystals that have gaps under 1.5 eV and no Pb or Bi, the electronic permittivity was up to 40% off.", "The indices and the reflectance, at normal incidence, hold well below the gap and above the vibrations, and the polarisability is by Clausius and Mossotti's relation.", "Tensors have x along a and y in the plane of a and b, and a Born tensor is that of the atom at its site's listed position, with a row for each direction of the field. An element's sites are numbered in the structure's order.", "The listed frequencies are harmonic, at Γ and transverse, with each degenerate set given once. Stability away from Γ wasn't calculated.", "The static permittivity is for a cell that keeps its shape, so it leaves out any part from a piezoelectric strain.", "The remaining notes are on the crystal's structure and ground state.", "In an intermetallic compound, boride, carbide or silicide of a transition metal, the gap in r²SCAN can be too wide as well as too narrow."], "caution": "Some of these results are doubtful; see the notes after them.", "structure": {"cell": {"a": 6.117}, "sites": [["Ti", "4a", 0, 0, 0], ["Ru", "4c", 0.25, 0.25, 0.25], ["Al", "4b", 0.5, 0.5, 0.5], ["Al", "4d", 0.75, 0.75, 0.75]], "relaxed_in": "r²SCAN", "starting_structure": "a calculated one from the Open Quantum Materials Database"}, "values": {"static_permittivity": 54.9, "electronic_permittivity": 26.6, "ionic_permittivity": 28.3, "refractive_index": 5.16, "principal_refractive_indices": [5.158, 5.158, 5.158], "birefringence": 0.0, "reflectance_below_the_gap": 0.456, "electronic_polarisability_Å3_per_formula_unit": 12.2, "static_permittivity_tensor": [[54.9, 0, 0], [0, 54.9, 0], [0, 0, 54.9]], "electronic_permittivity_tensor": [[26.6, 0, 0], [0, 26.6, 0], [0, 0, 26.6]], "born_charges_e": [{"site": "Ti", "mean": 2.53}, {"site": "Ru", "mean": -7.65}, {"site": "Al1", "mean": 1.98}, {"site": "Al2", "mean": 3.14}], "infrared_active_frequencies_cm-1": [192, 293, 386], "permittivity_that_each_adds": [28.1, 0.17, 0.0], "other_optical_frequencies_cm-1": [], "highest_polar_longitudinal_frequency_cm-1": 386}, "ground_state": {"method": "r²SCAN", "program": "dft", "energy_above_hull_meV_per_atom": 67, "magnetic_order": "none"}, "notes_on_the_results": {"notes": ["The k-mesh may be coarse for the vibrations. It wasn't refined further, since a small error in their forces would change the static permittivity by under 4%.", "The least direct gap is only 0.62 eV in r²SCAN, whose gaps are usually too narrow, so the electronic permittivity and the figures that grow with it may be too large. In our tests r²SCAN's ε∞ was 7% above measurement in GaAs, but 29% in Cu₂O, whose band edge has d states.", "Of the 28.3 that the ions add to the mean permittivity, 28.1 comes from the vibration at 192 cm⁻¹ (kinetic energy 48% Ru, 35% Al and 17% Ti). The polar vibrations' mean frequency, weighted by what each adds and taken over inverse squares, is 193 cm⁻¹.", "The lowest optical vibration's kinetic energy is 48% Ru, 35% Al and 17% Ti, and the highest one's 83% Al and 15% Ti."]}, "run_times": {"this_property": ["r²SCAN DFPT Γ-point phonons, permittivity and Born charges with their ground state (4 atoms, 9×9×9 k-mesh, further k-points of its own for the field's response): 63 s on 4 vCPUs (Intel Xeon)."]}}